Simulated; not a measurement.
{"formula": "Ca5Te3O14", "space_group": "Cmce", "property": "orbital make-up of the electronic states", "method": {"name": "r²SCAN, with Löwdin's projections of the states", "program": "our DFT code", "known_error": "In our tests on 61 crystals, our DFT code and VASP agreed within 0.05 eV on a centre and 1 point on a share nine times in ten, but another choice of orbitals often changes a share by 10 to 60% of itself, and typically moves a centre by 0.1 eV, or by 0.3 for an early metal's d and 0.7 for a metal's p."}, "notes": ["Our DFT code projects the states on free atoms' orbitals, made orthogonal by Löwdin's method, and our own script averages over energy, so counts and shares are approximate.", "A shell's centre is the mean energy of the middle 80% of its filled states, over all its element's atoms, and its marks are the means around their 10% and 90% points. Its count includes its share of the bonds, so a formally empty shell has one too.", "What a shell has below the lowest energy that is counted, as in the 2s bands of N, O and F, is left out, so its count can be short.", "Energies are from the valence-band top, and states are counted down to −12 eV, or −17 for Te 5s. A shell may have gaps between its marks, so its centre is a mean and needn't be a level. Weight in a distant band can pull a mark far out, and the centre too.", "The shares of the highest filled and the lowest empty state are means over any states that are degenerate with them. Those within 0.3 eV can differ, since a flatter band nearby can outweigh that state.", "The rest of the states lies in shells that aren't named, such as most elements' outer s, or in no orbital, as between the atoms. Most metals' empty p shells aren't projected on, so their neighbours' counts and shares take in part of that weight.", "The empty d shell of Ca is projected on for the shares, and not for the counts.", "The d shell of Ca is wide enough to take in part of the neighbours' states, so its weight in the filled states can be too high.", "These states are calculated without spin–orbit coupling, which would split Te 5p.", "The remaining notes are on the crystal's structure and ground state.", "The gap in r²SCAN is typically 20 to 30% too narrow, by our tests."], "values": {"filled_shells": {"Te 5s": {"electrons_per_atom": 0.7, "centre_eV": -9.48, "lower_mark_eV": -10.9, "upper_mark_eV": -6.3}, "Te 5p": {"electrons_per_atom": 1.2, "centre_eV": -5.48, "lower_mark_eV": -8.3, "upper_mark_eV": -3.6}, "O 2p": {"electrons_per_atom": 5.2, "centre_eV": -2.33, "lower_mark_eV": -5.7, "upper_mark_eV": -0.7}}, "shares_within_0.3_eV_of_the_valence_band_top_percent": {"O 2p": 96, "Ca 3d": 3, "the rest": 1}, "shares_within_0.3_eV_of_the_conduction_band_bottom_percent": {"O 2p": 36, "Te 5s": 27, "Ca 3d": 10, "the rest": 26}, "shares_of_the_highest_filled_state_percent": {"O 2p": 98, "Ca 3d": 1, "the rest": 1}, "shares_of_the_lowest_empty_state_percent": {"O 2p": 33, "Te 5s": 26, "Ca 3d": 10, "the rest": 30}}, "structure": {"cell": {"a": 10.443, "b": 10.397, "c": 10.477}, "sites": [["Ca", "4a", 0, 0, 0], ["Ca", "8e", 0.25, 0.0178, 0.25], ["Ca", "8f", 0, 0.2457, 0.7738], ["Te", "4b", 0.5, 0, 0], ["Te", "8c", 0.25, 0.25, 0], ["O", "8f", 0, 0.0552, 0.6695], ["O", "16g", 0.1272, 0.1206, 0.4367], ["O", "16g", 0.143, 0.1798, 0.1295], ["O", "16g", 0.165, 0.1317, 0.8879]], "relaxed_in": "r²SCAN", "starting_structure": "a calculated one from the Materials Project"}, "ground_state": {"method": "r²SCAN", "program": "our DFT code", "energy_above_hull_meV_per_atom": 0, "magnetic_order": "none"}, "run_times": {"this_property": ["Our DFT code, r²SCAN single point with density of states, 2 runs (44 atoms, 48 k-points, 384-point k-mesh for the density of states): 85 to 86 s each on 16 vCPUs (AMD EPYC).", "Of these, the runs added for the analysis of the shells (methods run: r²SCAN) used 23 vCPU-minutes.", "Of these, the runs added for the analysis of the band edges (methods run: r²SCAN) used 23 vCPU-minutes.", "A calculation may also rest on runs that weren't added for it."]}}